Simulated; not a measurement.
{"formula": "Sr2Pd3BiSb4", "space_group": "P-4m2", "property": "Mössbauer parameters", "of": {"nucleus": "121Sb"}, "method": {"name": "r²SCAN+rVV10", "program": "dft", "known_error": "In our tests its isomer shifts missed 16 measured ones by 0.5 mm/s on average, and its quadrupole couplings missed 83 measured ones of various elements, three of them Sb's, by 10% in the median."}, "notes": ["The parameters are for atoms at rest. Velocities are for the γ ray of 37.13 keV. The coupling is eQVzz, for the ground level's tabulated quadrupole moment Q of −543 mb (Stone, IAEA, INDC(NDS)-0833, 2021). A site's number counts its element's sites in the structure's order.", "The isomer shift is against InSb, from the density at the nucleus by a straight line that is fitted to the measured shifts of 16 sites. In our tests that line put InSb itself at +0.47 mm/s, and not at zero. How well it ranks similar crystals hasn't been tested.", "Spin–orbit coupling is left out, which can move the gradients at and beside Bi and Sb. In our tests it moved some heavy elements' by next to nothing, and Bi's in Bi₂Se₃ by over half."], "structure": {"cell": {"a": 4.638, "c": 11.884}, "sites": [["Sr", "2g", 0, 0.5, 0.2676], ["Pd", "1a", 0, 0, 0], ["Pd", "2g", 0, 0.5, 0.6167], ["Bi", "1b", 0.5, 0.5, 0], ["Sb", "1c", 0.5, 0.5, 0.5], ["Sb", "1d", 0, 0, 0.5], ["Sb", "2g", 0, 0.5, 0.8381]], "relaxed_in": "r²SCAN+rVV10", "starting_structure": "a calculated one from the Alexandria database"}, "values": {"sites": {"Sb1": {"isomer_shift_mm_per_s": -0.63, "quadrupole_coupling_mm_per_s": 9.77, "Vzz_1e21_V_per_m2": -22.3, "asymmetry": 0, "Vzz_axis": "along c"}, "Sb2": {"isomer_shift_mm_per_s": -0.61, "quadrupole_coupling_mm_per_s": 9.63, "Vzz_1e21_V_per_m2": -22.0, "asymmetry": 0, "Vzz_axis": "along c"}, "Sb3": {"isomer_shift_mm_per_s": 0.35, "quadrupole_coupling_mm_per_s": -1.68, "Vzz_1e21_V_per_m2": 3.84, "asymmetry": 0.05, "Vzz_axis": "along c (towards a neighbouring Pd)"}}, "mean_isomer_shift_mm_per_s": -0.14}, "ground_state": {"method": "r²SCAN+rVV10", "program": "dft", "energy_above_hull_meV_per_atom": 112, "magnetic_order": "none"}, "notes_on_the_results": {"notes": ["By Löwdin's projections, Sb1's valence shell holds 1.61 s and 3.38 p electrons, of which the p orbital along the axis of Vzz holds 1.30 electrons, and the two across it 1.04 each on average; Sb2's valence shell holds 1.61 s and 3.39 p electrons, of which the p orbital along the axis of Vzz holds 1.31 electrons, and the two across it 1.04 each on average; Sb3's valence shell holds 1.56 s and 3.63 p electrons, of which the p orbital along the axis of Vzz holds 1.16 electrons, and the two across it 1.23 each on average. These counts move charge from anions to cations, so they compare only between sites with like neighbours, and to about 0.03 electron. In our tests such counts followed large changes of a gradient, but not always those of about 10%. In a few test crystals an s electron was worth about −19 mm/s of shift, and a p electron +1."]}, "run_times": {"this_property": ["r²SCAN+rVV10 single point with electric field gradients, 2 runs (10 atoms): 27 s (726 k-points) and 43 s (1,568 k-points) on 16 vCPUs (Intel Xeon).", "r²SCAN+rVV10 single point (10 atoms, 384 k-points): 2.7 min on 4 vCPUs (Intel Xeon).", "Together these used 29 vCPU-minutes."]}}